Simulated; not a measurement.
{"fragment": "O", "formula": "O", "covered_by": "F*, 14 in the cell, or 12.8 a nm²", "face": "Ir(211)", "about": "Part of a network of reactions for the thermal atomic layer deposition of Ir on itself. The slab was cut from the crystal at rev-vdW-DF2's lattice (a = 3.859 Å), and is 8.5 Å thick, with its lowest 50% of atoms held. It has (111) terraces three atoms wide, between (100) steps. In rev-vdW-DF2's tests of this slab with Cl, CO and an adatom, a finer k-mesh than the energies' moved an energy of adsorption by up to 0.008 eV (0.4%), a wider cell (where the site was the same) by 0.009 eV (0.5%), and more held layers by 0.02 eV (1.2%), where the percentages are of those energies' mean size.", "method": "Plane-wave PAW DFT in our DFT code. rev-vdW-DF2 made the structures and vibrations, from starts that learned potentials proposed, and r²SCAN+rVV10, optB88-vdW and RPBE are single points on those structures. optB88-vdW is close kin to rev-vdW-DF2, so their agreement shows little. RPBE has no dispersion, so it binds large fragments too weakly, to the slab and to each other. A star marks what is adsorbed. Energies are electronic, with no zero-point energy unless they say so. PET-MAD ran with D3 dispersion. The slab is Ir72, with its lowest 36 atoms held, in a cell of 1.09 nm² by 22.5 Å, with a dipole correction. Its k-mesh is 2×2 shifted for structures and 3×3 shifted for energies, which are extrapolated from a Gaussian smearing of 0.2 eV. Each energy had a search for lower electronic states. rev-vdW-DF2's also tested for a magnet, and the other methods have spin only where it found one. In a bond or a structure the slab's atoms are marked (s) and the layer's (l), and z is from the slab's highest atom under the layer alone. Atoms count as bonded within 1.22 times the sum of their covalent radii plus 0.1 Å, and hollows of different stacking aren't told apart. Wavenumbers are with the slab held still, so by the reduced mass the stretch of a bond to one of its atoms is too low, by up to about half where that atom is much the lighter. The layer is held still too, so the stretch of a heavy atom's bond to one of its light atoms can be several times too low. The layer's copies are spectators, and whatever the equation names is added to them. Every structure has that same count, which stay whole on the slab but are arranged anew, and its energy is taken against the layer alone, as its own search arranged it, which needn't be the lowest way. What is added can squeeze the spectators into the rest of a small cell, which can cost more than on a wide face at this coverage. Only a metal atom that is added, bare or in a complex, may bond to spectators, and not if one of its ligands is their like. Any other bond to one counts as another species, and so as another step. Whether such a layer would form, or last at a process's temperature, isn't tested here.", "the_layer_alone_in_rev-vdW-DF2": {"copies_by_their_bonds": {"F to 2 Ir": 8, "F to 1 Ir": 6}}, "known_errors": ["Against 9 binding energies of H, O and small molecules on Ru, Rh and Ir, derived from measurements, the mean absolute error was 0.33 eV (29% of the mean size) in rev-vdW-DF2, 0.49 (43%) in r²SCAN+rVV10, 0.33 (29%) in optB88-vdW and 0.29 (25%) in RPBE. In rev-vdW-DF2, all of them were too strong. RPBE's error is mostly that of NH₃ and two alkanes, which it binds too weakly or not at all. In rev-vdW-DF2, 7 differences between them of over 0.2 eV (0.61 on average) were 25% off, and 100% had the right sign. So rev-vdW-DF2 missed our pass mark (0.2 eV and 25%, with differences under 50% off and 85% right in sign). Trends between faces are barely tested. No measured case had a halogen, a precursor or a large ligand, or was on Mo or a compound.", "That check is of clean faces. Among spectators only two values were checked, water's binding among O on Ru and CO's barrier to burning among O on Rh (with 0.44 of a layer, against the measured 0.5), and the mean absolute error was 0.18 eV (20% of the mean size) in rev-vdW-DF2, 0.33 (37%) in r²SCAN+rVV10, 0.18 (21%) in optB88-vdW and 0.27 (30%) in RPBE. These are too few for a pass.", "A lower arrangement may exist. A fragment that is no step's reactant has seldom had such a start.", "Of 161 random states and tops on covered faces, a search twice as long from another seed found one lower by over 0.1 eV for 29 (18%), by 1.12 eV at most, and only a higher one for 25. It found one for 1 of the 2 that had none.", "In 14 random cases with no spin in the narrower cells, VASP's r²SCAN+rVV10 gave the saddles' heights over their two ends within 0.008 eV of this program's on average (1.0% of their mean size), and 0.04 eV at worst."], "search": "The learned potential PET-MAD relaxed 68 starts, and then 32 changes to the lowest. Some were set aside, as a spectator rose out of contact with the slab (6 starts); it bonded to a spectator (2 starts). Another learned potential relaxed the lowest again. DFT relaxed 5 of the proposed structures.", "reaction": "H2O(g) → O* + H2(g)", "its_energy_eV": {"covered": {"rev-vdW-DF2": 1.06, "r²SCAN+rVV10": 0.98, "optB88-vdW": 1.04, "RPBE": 1.64, "range": "0.66 eV, 56% of their mean size (0.08 eV without RPBE)", "signs": "agree"}, "clean": {"rev-vdW-DF2": -0.2, "r²SCAN+rVV10": -0.23, "optB88-vdW": -0.26, "RPBE": 0.08}}, "rise_from_the_clean_face_eV": {"rev-vdW-DF2": 1.26, "r²SCAN+rVV10": 1.21, "optB88-vdW": 1.3, "RPBE": 1.56, "range": "0.35 eV, 26% of their mean size (0.09 eV without RPBE)", "signs": "agree"}, "in_rev-vdW-DF2": {"bonded": "O to 2 Ir", "bonded_on_the_clean_face": "O to 2 Ir", "bonds_to_the_slab_Å": {"O1–Ir(s)": [1.89, 1.89]}, "bader_charge_e": -0.65, "work_function_eV": {"the_layer_alone": 7.7, "with_it": 7.79}, "wavenumbers_cm-1": "171 541 574", "to_the_nearest_spectators_Å": ["O1–F(l) 2.77", "O1–F(l) 2.80", "O1–F(l) 3.08"], "structure_Å": "O1 0.00 0.00 1.11; Ir(s) 0.89 -1.21 -0.03; Ir(s) -1.41 0.55 -0.02; F(l) -2.43 1.22 1.63; F(l) 1.99 -1.91 1.59; F(l) -1.93 -2.39 1.04"}, "run_times": ["a search for a fragment's layers with the learned potential PET-MAD (98 atoms): 3,313 s on 16 vCPUs (AMD EPYC).", "anneals by molecular dynamics, and relaxations with a learned potential, and not DFT (86 atoms): 99 s on one shared H100.", "relaxations with a learned potential, and not DFT, 2 runs (86 to 87 atoms): 2 s each on one shared H100.", "rev-vdW-DF2 relaxation of a slab in our DFT code, 10 runs (86 to 87 atoms): 64 to 242 s each on 16 vCPUs (AMD EPYC, Intel Xeon).", "rev-vdW-DF2 single point on a slab in our DFT code, with a search for lower electronic states, 4 runs (86 to 87 atoms): 24 to 608 s each on 16 vCPUs (AMD EPYC, Intel Xeon).", "a search for a fragment's poses with the learned potential PET-MAD (73 atoms): 37 s on 16 vCPUs (AMD EPYC).", "a search for a fragment's poses among spectators with the learned potential PET-MAD (87 atoms): 214 s on 16 vCPUs (Intel Xeon).", "r²SCAN+rVV10 single point on a slab in our DFT code, with a search for lower electronic states, 2 runs (86 to 87 atoms): 301 to 496 s each on 16 vCPUs (Intel Xeon).", "optB88-vdW single point on a slab in our DFT code, with a search for lower electronic states, 2 runs (86 to 87 atoms): 55 to 67 s each on 16 vCPUs (AMD EPYC).", "RPBE single point on a slab in our DFT code, with a search for lower electronic states, 2 runs (86 to 87 atoms): 57 to 92 s each on 16 vCPUs (AMD EPYC, Intel Xeon).", "rev-vdW-DF2 force constants of an adsorbate by finite differences in our DFT code (87 atoms): 377 s on 16 vCPUs (Intel Xeon)."]}